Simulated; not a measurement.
{"molecule": "[GaBr3]2", "what": "The cross section and rate for the ionisation of gallium tribromide dimer by electrons, with its polarisability, in the gas", "formula": "Br6Ga2", "about": "Each species is calculated as one molecule in vacuum, in its lowest form found. Molecules are chosen to fill series, and some have never been made.", "series": ["The ions of the dimer of MBr3, in the gas", "The ions of the dimer of GaX3, in the gas"], "method": {"structure": "The lowest form found of the neutral, a singlet, from starts that the learned potential OrbMol-v2 proposed. It was relaxed in ωB97X-D3(BJ), in PySCF.", "cross_section": "The binary-encounter-Bethe (BEB) model of Kim and Rudd (Phys. Rev. A 50, 3954), a formula with no fitted constant, on the binding and kinetic energies of Hartree–Fock orbitals from PySCF 2.15.1. Those are in def2-TZVP. The level with the largest share (86%) of the orbital that ωB97X-D3(BJ)'s ion lacks is moved to ωB97M-V's vertical ionisation energy, as is any that lies above that, and the others keep Hartree–Fock's energies, which are often too deep. The rates depend strongly on those levels, so they're rougher than the peak. It's the total over all the ions that a collision gives, but leaves out excitation followed by autoionisation. Orbitals of like energies are listed together. Atoms beyond Ne have that basis uncontracted, and SBKJC core potentials, after Huo and Kim (Chem. Phys. Lett. 319, 576). Ionisation from those cores is left out.", "on_G₀W₀'s_levels": "The same sum, on ωB97X-D3(BJ)'s orbitals in that basis, with their binding energies from PySCF's G₀W₀ (density-fitted, by analytic continuation), and with no level moved. Each estimates a band of the photoelectron spectrum, without spin–orbit coupling, though beyond about 20 eV a real band often breaks up into satellites. Levels that DFT puts deeper than 40 eV only keep DFT's energies, and are marked so. A level's make-up is Löwdin's, in the free atoms' orbitals.", "dipole_and_polarisability": "ωB97M-V without its VV10 term, in PySCF, with all electrons in x2c-TZVPPall and diffuse functions. The polarisability is the electronic part alone, from the dipole in small static fields."}, "checks_against_measurements": ["On 13 measured peak cross sections of main-group molecules (etchants, CO2 and halides of Si, Ga, Ge and Sn), BEB on Hartree–Fock's levels is off by a mean of 1.54 Å² (20.6%), and it misses the limits that were set beforehand (20% in values, 50% in their differences, and 85% of those with the right sign). Its mean signed error is -9.8%, and its largest is 3.71 Å². Its differences between related molecules are 38% off, and 10 of the 11 that are clearly not zero have the right sign. On those 13, BEB on G₀W₀'s levels is off by 22.7%, and misses the limits too. On 7 more (alcohols, oxides of nitrogen and C2H2), which are too few to judge, the two are off by 12.5% and 20.6%, or 16.1% and 19.5% with a rough value for SiMe4.", "The rates, and the cross sections away from the peak, aren't checked.", "On 240 measured photoelectron bands up to 20 eV, of 50 small closed-shell molecules with no metal (matched in order), G₀W₀ is off by a mean of 0.24 eV (1.6%) and at most 1.0 eV, which passes the limit of 3% that was set beforehand. On 58 measured first bands of closed shells, many with heavy atoms, G₀W₀ is off by a mean of 0.15 eV (1.3%) and at most 0.5 eV, which passes the limit of 3% that was set beforehand. Radicals' aren't checked.", "On 16 measured polarisabilities (of hydrides, halides, three metallocenes and OsO4), ωB97M-V is off by a mean of 0.31 Å³ (3.6%), which passes the limit of 6% that was set beforehand, as do its trends. It had no case like this one, so this counts as unchecked."], "vertical_ionisation_energy_eV": {"ωB97M-V": 10.63, "PBE0-D3(BJ)": 9.97, "r²SCAN-D4": 9.61, "B2GP-PLYP-D3(BJ)": 10.6}, "Hartree–Fock_orbitals_[binding_eV,kinetic_eV,electrons]": [[11.5, 20.1, 2, "moved to the ionisation energy"], [11.7, 19.4, 8], [11.8, 21.4, 2], [12.0, 19.9, 4], [12.3, 23.4, 2], [13.0, 20.0, 2], [13.1, 22.1, 2], [13.5, 20.5, 4], [14.3, 18.4, 4], [14.7, 18.8, 2], [17.3, 18.0, 4], [28.2, 20.0, 8], [29.3, 24.8, 2], [30.2, 14.2, 2], [34.7, 348.2, 20], [125.9, 166.7, 12], [181.8, 88.5, 4]], "BEB_cross_section_Å²": {"12 eV": 0.374, "15 eV": 4.13, "20 eV": 11.1, "30 eV": 19.4, "50 eV": 25.5, "70 eV": 26.3, "100 eV": 25.1, "200 eV": 19.3, "500 eV": 11.3, "1000 eV": 6.94}, "its_peak": {"eV": 66, "Å²": 26.4}, "BEB_rate_coefficient_for_Maxwellian_electrons_m³_per_s": {"kT = 2 eV": {"value": 5.4e-16, "with_the_methods'_highest_and_lowest_ionisation_energies": [5.4e-16, 6.3e-16]}, "kT = 3 eV": {"value": 5.2e-15, "with_the_methods'_highest_and_lowest_ionisation_energies": [5.2e-15, 5.7e-15]}, "kT = 5 eV": {"value": 3.7e-14, "with_the_methods'_highest_and_lowest_ionisation_energies": [3.7e-14, 3.9e-14]}, "kT = 10 eV": {"value": 1.9e-13, "with_the_methods'_highest_and_lowest_ionisation_energies": [1.9e-13, 2e-13]}}, "on_G₀W₀'s_levels": {"G₀W₀_levels_[binding_eV,kinetic_eV,electrons,make-up]": [[10.9, 20.3, 8, "99% Br 4p"], [11.1, 22.7, 2, "98% Br 4p"], [11.2, 20.8, 6, "97% Br 4p"], [11.6, 25.2, 2, "97% Br 4p"], [12.0, 20.7, 2, "99% Br 4p"], [12.5, 22.2, 6, "87% Br 4p"], [13.4, 20.1, 2, "78% Br 4p"], [13.5, 18.9, 4, "77% Br 4p"], [16.1, 19.2, 4, "57% Br 4p, 29% Ga 4s"], [24.2, 41.9, 6, "78% Br 4s"], [24.2, 51.0, 2, "79% Br 4s"], [25.0, 85.3, 2, "70% Br 4s"], [25.8, 50.9, 2, "69% Br 4s"], [28.0, 341.0, 16, "96% Ga 3d"], [28.1, 286.1, 4, "82% Ga 3d"], [107.6, 165.6, 12, "100% Ga 3p", "DFT's"], [158.4, 87.9, 4, "100% Ga 3s", "DFT's"]], "BEB_cross_section_Å²": {"12 eV": 1.03, "15 eV": 5.86, "20 eV": 13.5, "30 eV": 22.4, "50 eV": 28.6, "70 eV": 29.2, "100 eV": 27.7, "200 eV": 21.4, "500 eV": 12.6, "1000 eV": 7.71}, "its_peak": {"eV": 64, "Å²": 29.3}, "BEB_rate_coefficient_for_Maxwellian_electrons_m³_per_s": {"kT = 2 eV": 7.9e-16, "kT = 3 eV": 7e-15, "kT = 5 eV": 4.6e-14, "kT = 10 eV": 2.3e-13}, "agreement": "Its first level, at 10.83 eV, is 1% above ωB97M-V's vertical ionisation energy without its spin–orbit shift. Its peak is 11% above that on Hartree–Fock's levels, and its rate at kT = 3 eV is 35% above theirs."}, "in_ωB97M-V": {"dipole_moment_D": 0.58, "mean_polarisability_Å³": 27.1}, "atoms_in_ωB97X-D3(BJ)_Å": "Ga 0.000 0.000 0.000; Br -2.110 -1.220 -0.155; Br 1.274 -0.902 1.633; Br -0.430 2.212 -0.151; Ga -1.573 -1.378 -2.532; Br 0.774 -0.804 -2.172; Br -2.577 0.328 -3.620; Br -1.730 -3.530 -3.199", "run_times": ["ωB97X-D3(BJ) relaxations of a neutral species, with its vibrations, and its single points in four functionals and with spin–orbit coupling, and its ions at that structure, its Hartree–Fock orbitals and its dipole in small fields, in PySCF (8 atoms): 2,538 s on 16 vCPUs (AMD EPYC).", "ωB97X-D3(BJ) single points of a neutral and its cation, with the neutral's Hartree–Fock orbitals and G0W0 levels, in PySCF (8 atoms): 1,114 s on 16 vCPUs (AMD EPYC)."]}